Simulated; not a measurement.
{"formula": "Rb2NaAgCl5", "space_group": "Cmc2_1", "property": "Bader charges", "method": {"name": "r²SCAN+rVV10, with Bader's analysis of the density", "program": "our DFT code", "known_error": "In our tests on over 100 crystals, our DFT code's and VASP's mean charges of an element differed by 0.01 e in the median, and by about 0.3 e at most, in perchlorates, where our DFT code's match a calculation with all the electrons."}, "notes": ["Sites are numbered by element in the order of the structure's list, and are given only where an element's atoms differ by 0.05 e or more.", "A Bader charge is not an oxidation state: in a salt it's usually smaller, and in an alloy it also counts how the atoms share the space.", "Our own script averages the atoms' charges, and gives any maximum of the density on a bond between two like atoms of a non-metal or metalloid to those atoms.", "The remaining notes are on the crystal's structure and ground state.", "Without a U, the gap in r²SCAN+rVV10 of a compound with moments on an open d shell can be several times too narrow.", "r²SCAN+rVV10 can choose the wrong magnetic order, or give one to a crystal that really has none."], "structure": {"cell": {"a": 4.238, "b": 17.408, "c": 13.465}, "sites": [["Rb", "4a", 0, 0.1026, 0], ["Rb", "4a", 0, 0.1552, 0.3863], ["Na", "4a", 0, 0.2035, 0.6691], ["Ag", "4a", 0, 0.478, 0.245], ["Cl", "4a", 0, 0.0497, 0.6389], ["Cl", "4a", 0, 0.2775, 0.0445], ["Cl", "4a", 0, 0.3412, 0.3069], ["Cl", "4a", 0, 0.3834, 0.6953], ["Cl", "4a", 0, 0.4797, 0.9205]], "relaxed_in": "r²SCAN+rVV10", "starting_structure": "a calculated one from the Alexandria database"}, "values": {"mean_charges_e": {"Rb": 0.86, "Na": 0.88, "Ag": 0.81, "Cl": -0.68}, "charges_of_unlike_sites_e": {"Cl1": -0.62, "Cl2": -0.85, "Cl3": -0.67, "Cl4": -0.64, "Cl5": -0.62}, "mean_basin_volumes_Å3": {"Rb": 27.0, "Na": 9.8, "Ag": 19.1, "Cl": 33.0}}, "ground_state": {"method": "r²SCAN+rVV10", "program": "our DFT code", "energy_above_hull_meV_per_atom": 73, "magnetic_order": "antiferromagnetic"}, "run_times": {"this_property": ["Our DFT code, r²SCAN+rVV10 single point with Bader charges (36 atoms, 48 k-points, spin-polarised): 3.2 min on 16 vCPUs (Intel Xeon)."]}}